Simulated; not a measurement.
{"formula": "IrS2", "space_group": "Pnma", "property": "an insulator's optical gap, which is its quasiparticle gap less the exciton's binding", "method": {"name": "G₀W₀ with the Wannier–Mott model, starting from the crystal as relaxed in r²SCAN", "program": "dft", "as_run": ["Optical gap by G₀W₀, with the Wannier–Mott model in place of the Bethe–Salpeter equation, in the DFT code, from r²SCAN's states on its structure from r²SCAN. Spin–orbit coupling, phonons and the ions' screening are left out."], "by_quantity": ["optical gap: G₀W₀ and the Wannier–Mott model, for the lowest exciton, which may be dark or indirect; estimated for the indirect exciton, with the direct one at 1.01 eV, and with the binding by the Wannier–Mott model"], "in_general": "The lowest singlet exciton's binding energy is taken off G₀W₀'s gap from r²SCAN. Spin–orbit coupling, phonons and the ions' screening are left out. The result missed 45 measured optical gaps above 3 eV by 0.4 eV on average, against HSE06's 0.8. It averaged 0.3 eV too low above 5 eV. Those tests extrapolated the basis, where this calculation takes the DFT code's correction for it, and their errors needn't hold where compact d or f levels form a band edge. The DFT code calculates the quasiparticle levels and solves the equation. Our own scripts extrapolate both in k-points, apply the DFT code's correction for the incomplete basis, subtract the binding from the gap, and solve the Wannier–Mott model for an exciton that is too wide.", "caveats": ["No parameter was fitted to measurement, but r²SCAN is G₀W₀'s usual start here because it came nearest to measured gaps in tests, which may have included this crystal."]}, "notes": ["Optical gap by G₀W₀, with the Wannier–Mott model in place of the Bethe–Salpeter equation, in the DFT code, from r²SCAN's states on its structure from r²SCAN. Spin–orbit coupling, phonons and the ions' screening are left out."], "caution": "Some of these results are doubtful; see the notes after them.", "values": {"optical_gap_by_G₀W₀_and_the_Wannier–Mott_model_in_eV": "0.94 (estimated for the indirect exciton, with the direct one at 1.01 eV, and with the binding by the Wannier–Mott model)", "energy_of_the_lowest_direct_exciton_by_G₀W₀_and_the_Wannier–Mott_model_in_eV": 1.01, "excess_of_the_least_direct_gap_over_the_band_gap_by_G₀W₀_before_the_exciton_in_eV": 0.06, "binding_energy_of_the_exciton_that_the_optical_gap_counts_in_eV": "0.07 (by the Wannier–Mott model)", "band_gap_by_G₀W₀_before_the_exciton_in_eV": 1.01, "is_found_to_have_a_dark_or_weak_lowest_exciton_with_no_bright_line_within_0.4_eV_(counted_as_no_if_its_brightness_isn't_calculated)": false}, "structure": {"cell": {"a": 19.947, "b": 3.58, "c": 5.655}, "sites": [["Ir", "4c", 0.0773, 0.25, 0.0733], ["Ir", "4c", 0.3039, 0.25, 0.0588], ["S", "4c", 0.1236, 0.25, 0.4531], ["S", "4c", 0.2633, 0.25, 0.6793], ["S", "4c", 0.3591, 0.25, 0.4366], ["S", "4c", 0.4914, 0.25, 0.7232]], "relaxed_in": "r²SCAN", "starting_structure": "a measured one from the Crystallography Open Database"}, "notes_on_the_results": {"notes": ["Band gap by G₀W₀: 1.01 eV, indirect, from a point near k = (0, 0.14, 0.17) to Γ. The least direct gap is 1.08 eV, at Γ. Here k is in the reciprocal axes of the conventional cell.", "The exciton is too wide for the equation's k-meshes, so its binding there isn't settled. The Wannier–Mott model stands in, with r²SCAN's masses and an electronic permittivity of 14.81 by perturbation theory. It gives a binding energy of 0.07 eV. The model is solved variationally, with a hydrogen-like orbit that has its own radius along each axis, since a mean over directions would bind this exciton too weakly. The exciton's brightness isn't calculated.", "Optical gap: 0.94 eV, with a numerical error of about 0.25 eV. That error's share from the basis isn't measured for this crystal, but is taken as 40% of G₀W₀'s correction for it, and at least 0.25 eV. The optical gap is an estimate of the indirect exciton's energy. Only the direct exciton is calculated, which lies at 1.01 eV, and the indirect one is taken to be bound as strongly. Light makes an indirect exciton only with a phonon, so absorption begins weakly.", "The compact d levels of Ir converge very slowly with the basis in GW, so where they form a band edge, the gap rests on the DFT code's correction for that basis, and may be off by a few tenths of an eV. But its accuracy isn't established for Ir, where the error may be larger. Spin–orbit coupling changes r²SCAN's gap by under 0.02 eV, which isn't included."], "on_the_method": {"caveats": ["The exciton is too wide for the equation's k-meshes, so its binding there isn't settled. The Wannier–Mott model stands in, with r²SCAN's masses and an electronic permittivity of 14.81 by perturbation theory. It gives a binding energy of 0.07 eV.", "The optical gap is an estimate of the indirect exciton's energy.", "The compact d levels of Ir converge very slowly with the basis in GW, so where they form a band edge, the gap rests on the DFT code's correction for that basis, and may be off by a few tenths of an eV. But its accuracy isn't established for Ir, where the error may be larger."], "uncertainty_of_the_calculation": {"optical gap": "0.25 eV"}}}, "run_times": {"this_calculation": ["G₀W₀@r²SCAN quasiparticle energies with their ground state (24 atoms, 18 k-points, 1,033 bands, 100 eV screening cutoff): 20 min on 16 vCPUs (AMD EPYC).", "G₀W₀@r²SCAN quasiparticle energies with their ground state (24 atoms, 30 k-points, 1,033 bands, 100 eV screening cutoff): 21 min on 60 vCPUs (AMD EPYC).", "G₀W₀@r²SCAN quasiparticle energies without the basis correction, with their ground state (24 atoms, 30 k-points, 1,033 bands, 100 eV screening cutoff): 83 s on 16 vCPUs (Intel Xeon).", "G₀W₀@r²SCAN quasiparticle energies with the basis correction, with their ground state (24 atoms, 30 k-points, 645 bands, 100 eV screening cutoff): 73 s on 16 vCPUs (Intel Xeon).", "r²SCAN single point with band energies, 4 runs (24 atoms): from 9 s (56 k-points, bands at 13 k-points) to 19 s (96 k-points, bands at 12 k-points) on 16 vCPUs, summing to 56 s.", "r²SCAN single point with band energies (24 atoms, 56 k-points, bands at 5 k-points): 30 s on 4 vCPUs (Intel Xeon).", "r²SCAN DFPT permittivity and Born charges with their ground state (24 atoms, 196 k-points, 896-point k-mesh for the field's response in a reduced basis): 15 min on 16 vCPUs (AMD EPYC).", "BSE@r²SCAN singlet and triplet excitons with their ground state and RPA screening, 4 runs (24 atoms, 8 valence and 8 conduction bands, 324 empty bands in the screening, 50 eV screening cutoff): from 1.8 min (18 k-points) to 22 min (72 k-points) on 16 vCPUs, summing to 32 min.", "r²SCAN+SOC single point with band energies (24 atoms, 36 k-points, with a search for the band edges over many further k-points): 14 min on 16 vCPUs (AMD EPYC).", "Together these used 44 vCPU-hours."]}}